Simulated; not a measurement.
{"formula": "V3NiRu4", "space_group": "I4/mmm", "property": "Mössbauer parameters", "of": {"nucleus": "99Ru"}, "method": {"name": "r²SCAN", "program": "dft", "known_error": "In our tests its isomer shifts missed 11 measured ones by 0.06 mm/s on average, of a range of 1.9."}, "notes": ["The parameters are for atoms at rest. Velocities are for the γ ray of 89.4 keV. The coupling is eQVzz, for the excited level's tabulated quadrupole moment Q of +231 mb (Stone, IAEA, INDC(NDS)-0833, 2021).", "The hyperfine field rests on the calculated magnetic order, leaves out its orbital and dipolar parts, which can be as large, and isn't given as a value. In our tests on two oxides, with parallel spins, it was 0.9 and 2.9 times the measured one.", "The isomer shift is against Ru metal, from the density at the nucleus by a straight line that is fitted to the measured shifts of 11 sites. Four of those are complex ions, which we calculated in salts of our own choice. We haven't compared this nucleus's calculated couplings with measured ones.", "The gradients are those of the magnetic state, whose order, uneven filling of the orbitals or slight distortion can give a site a gradient or an asymmetry that the structure's symmetry forbids.", "The remaining notes are on the crystal's structure and ground state.", "r²SCAN can give a metal moments that are too large, or that the real one lacks, and can choose the wrong order."], "values": {"sites": {"Ru": {"isomer_shift_mm_per_s": 0.02, "quadrupole_coupling_mm_per_s": 0.22, "Vzz_1e21_V_per_m2": 2.84, "asymmetry": 0.41, "Vzz_axis": "at right angles to c", "contact_hyperfine_field_T": null}}}, "structure": {"cell": {"a": 4.214, "c": 11.769}, "sites": [["V", "2a", 0, 0, 0], ["V", "4e", 0, 0, 0.2608], ["Ni", "2b", 0, 0, 0.5], ["Ru", "8g", 0, 0.5, 0.1286]], "relaxed_in": "r²SCAN", "starting_structure": "a calculated one from the Alexandria database"}, "ground_state": {"method": "r²SCAN", "program": "dft", "energy_above_hull_meV_per_atom": 30, "magnetic_order": "ferromagnetic"}, "notes_on_the_results": {"notes": ["At Ru the calculation gives a contact hyperfine field of −3.1 T, counted as positive along the crystal's net spin moment.", "By Löwdin's projections, Ru's d orbitals hold 7.35 electrons, and dxy + dx²−y² − (dxz + dyz)/2 − dz² is +0.03, with z along the axis of Vzz. These counts move charge from anions to cations, so they compare only between sites with like neighbours, and to about 0.03 electron. A positive imbalance makes Vzz more positive, but uneven p orbitals, which aren't counted, often outweigh it."]}, "run_times": {"this_property": ["r²SCAN single point with electric field gradients, 2 runs (8 atoms, spin-polarised): 40 s (1,944 k-points) and 87 s (4,000 k-points) on 16 vCPUs (AMD EPYC).", "r²SCAN single point (8 atoms, 864 k-points, spin-polarised): 1.7 min on 4 vCPUs (AMD EPYC).", "Together these used 41 vCPU-minutes."]}}